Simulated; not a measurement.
{"formula": "CdTcO4Cl", "space_group": "C2/m", "property": "electric field gradients and quadrupole couplings", "method": {"name": "r²SCAN", "program": "dft", "known_error": "In our tests on 74 crystals, 83 quadrupole couplings of various elements lay typically 10% from the measured ones, and within 25% four times in five, though small ones can be far off."}, "notes": ["The gradients are for atoms at rest. Vzz is the tensor's principal value of largest size. A coupling is the size of eQVzz/h, for the isotope's tabulated quadrupole moment Q (Stone, IAEA, INDC(NDS)-0833, 2021). A site's number counts its element's sites in the structure's order.", "The remaining notes are on the crystal's structure and ground state.", "The gap in r²SCAN is typically 20 to 30% too narrow, by our tests."], "values": {"sites": {"Cd": {"Vzz_1e21_V_per_m2": 5.35, "asymmetry": 0.34}, "Tc": {"Vzz_1e21_V_per_m2": 0.83, "asymmetry": 0.59, "isotope": "99Tc", "quadrupole_coupling_size_MHz": 2.58, "highest_NQR_line_MHz": 0.418}, "O1": {"Vzz_1e21_V_per_m2": 4.51, "asymmetry": 0.03, "isotope": "17O", "quadrupole_coupling_size_MHz": 2.79, "highest_NQR_line_MHz": 0.836}, "O2": {"Vzz_1e21_V_per_m2": 4.62, "asymmetry": 0.16, "isotope": "17O", "quadrupole_coupling_size_MHz": 2.86, "highest_NQR_line_MHz": 0.853}, "O3": {"Vzz_1e21_V_per_m2": 4.82, "asymmetry": 0.11, "isotope": "17O", "quadrupole_coupling_size_MHz": 2.99, "highest_NQR_line_MHz": 0.893}, "Cl": {"Vzz_1e21_V_per_m2": -10.5, "asymmetry": 0.32, "Vzz_axis": "along b", "isotope": "35Cl", "quadrupole_coupling_size_MHz": 20.6, "highest_NQR_line_MHz": 10.5}}}, "structure": {"cell": {"a": 9.101, "b": 7.322, "c": 9.795, "beta": 119.74}, "sites": [["Cd", "4i", 0.1589, 0, 0.2004], ["Tc", "4i", 0.353, 0, 0.6558], ["O", "4i", 0.2035, 0, 0.4597], ["O", "4i", 0.4499, 0, 0.3264], ["O", "8j", 0.1725, 0.3101, 0.2567], ["Cl", "4i", 0.1597, 0, 0.9422]], "relaxed_in": "r²SCAN", "starting_structure": "a calculated one from the Alexandria database"}, "ground_state": {"method": "r²SCAN", "program": "dft", "energy_above_hull_meV_per_atom": 10, "magnetic_order": "none"}, "notes_on_the_results": {"notes": ["By Löwdin's projections, Cl's p orbital along the axis of Vzz holds 1.98 electrons, and the two across it 1.84 each on average. These counts move charge from anions to cations, so they compare only between sites with like neighbours, and to about 0.03 electron. In our tests an imbalance of under 0.2 electron followed the gradient poorly."]}, "run_times": {"this_property": ["r²SCAN single point with electric field gradients (14 atoms, 144 k-points): 33 s on 4 vCPUs (Intel Xeon).", "r²SCAN single point (14 atoms, 144 k-points): 45 s on 4 vCPUs (Intel Xeon).", "Together these used 5.2 vCPU-minutes."]}}